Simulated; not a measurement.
{"formula": "Cu2Al2SeS3", "space_group": "C2", "property": "point defect", "of": {"defect": "S on Se's site"}, "method": {"name": "r²SCAN supercell at one k-point, searched from several starting structures in PBEsol, corrected for its size, and set against HSE06's band edges", "program": "VASP 6.6.1, with our DFT code for the band edges and the permittivity, and pydefect 0.10.1 for the correction", "known_error": "This sort of defect wasn't checked systematically, but donors' levels deeper than 0.1 eV were 0.4 eV from measured ones on average, and anion vacancies' 0.6 eV; formation energies were 0.5 eV off for Schottky and Frenkel pairs, nearly all in halides, and a like calculation of neutral oxygen vacancies was 0.8 eV off."}, "notes": ["Charges from +2 to −2 were calculated, in a supercell of 48 atoms whose images lie 10.0 Å apart. There, at one mean-value k-point, away from Γ, VASP relaxed 15 defect structures with PBEsol, and then, with r²SCAN, the best at each charge that the defect held. A relaxation stops, often at its first step in the second functional, once it is predicted to gain under 4 meV more in the first or 8 meV in the second, and that gain is counted. One that runs out of steps may have up to 50 meV left. The size correction (after Kumagai and Oba) uses a static permittivity of 8.1 to 8.4 by axis.", "An electron that might trap itself beside it wasn't sought. Only the nearest neighbours are listed, so longer bonds may be left out. HSE06 often makes so wide a gap too narrow, by a few tenths of an eV or, in the widest, by over 2 eV, so levels may lie further from one edge or both than is given, and one just inside the true gap may be missed. The edges' error also passes into the formation energies of charged states, and of those with a shallow or localised carrier.", "The remaining notes are on the crystal's structure and ground state.", "r²SCAN puts Cu's and Ag's filled d levels too high, so such a compound's gap is typically 0.6 to 1.1 eV too narrow, and can close."], "caution": "Some of these results are doubtful; see the notes after them.", "values": {"host_band_gap_eV": 2.85, "stable_charges": [0], "transition_levels": [], "formation_energy_with_fermi_level_at_valence_band_top_eV": {"0": 0.0, "-1": 3.3, "-2": 5.87}, "formation_energy_with_fermi_level_in_mid_gap_eV": 0.0, "growth_for_these_energies": {"favours_the_defect": "most", "chemical_potentials_from_elements_at_0_K_eV": {"S": -0.43, "Se": 0.0}, "in_equilibrium_with": ["the phases into which the crystal would decompose, in its place", "solid CuAlS₂ from the Materials Project"]}}, "structure": {"cell": {"a": 11.871, "b": 5.365, "c": 5.369, "beta": 116.57}, "sites": [["Cu", "4c", 0.1321, 0, 0.8676], ["Al", "4c", 0.1274, 0.5205, 0.3839], ["Se", "2a", 0, 0.2625, 0], ["S", "2b", 0, 0.7578, 0.5], ["S", "4c", 0.2501, 0.2652, 0.7413]], "relaxed_in": "r²SCAN", "starting_structure": "a calculated one from the Open Quantum Materials Database"}, "ground_state": {"method": "r²SCAN", "program": "our DFT code", "energy_above_hull_meV_per_atom": 5, "magnetic_order": "none"}, "notes_on_the_results": {"notes": ["Aligned by the mean electrostatic potential, HSE06's valence-band top lies 0.79 eV below r²SCAN's, and its conduction-band bottom 0.03 eV above r²SCAN's, whose gap is 2.03 eV with the supercell's settings. Unless it is said below, a deep level stays put while those edges move, so its depth changes by that edge's shift.", "The defect is neutral at every Fermi level, with no level in the gap. No negative state was found to be stable in the gap (though the crossing (0/−2) lies only 0.08 eV inside the conduction band).", "At a charge of 0, it has 2 Al at 2.27 Å and 2 Cu at 2.33 Å, where Se had 2 Al at 2.38 Å and 2 Cu at 2.44 Å.", "At a charge of −2 it or the atoms near it can rearrange, but the best such structure that was found misses being stable by 0.17 eV where it comes nearest: it has 2 Al at 2.24 Å and 1 Cu at 2.31 Å, where Se had 2 Al at 2.38 Å and 2 Cu at 2.44 Å (of which 1 Cu is now 3.56 Å away), and one Cu atom has moved 1.1 Å away from the defect's site.", "These energies put the crystal 5 meV per atom above its competing phases of other formulas, which is within the functional's error, so it is taken as level with them, which narrows the chemical potentials' range or fixes them.", "At a charge of −2 at least one starting structure didn't settle, or rearranged the whole cell, and is left out."]}, "run_times": {"this_property": ["Our DFT code, r²SCAN single point (8 atoms, 60 k-points): 7 s on 4 vCPUs (AMD EPYC).", "Our DFT code, HSE06 single point with band energies (8 atoms, 60 k-points, bands at 2 k-points): 55 s on 16 vCPUs (AMD EPYC).", "Our DFT code, r²SCAN single point with band energies (8 atoms, 128 k-points, bands at 4 k-points): 12 s on 4 vCPUs (AMD EPYC).", "Our DFT code, r²SCAN DFPT Γ-point phonons, permittivity and Born charges with their ground state (8 atoms, 96 k-points, further k-points of its own for the field's response): 36 s on 16 vCPUs (AMD EPYC).", "pydefect, finite-size charge corrections, 15 runs: 2 to 3 s each on 4 vCPUs (AMD EPYC), summing to 33 s.", "Its runs, timed or not, include those on the perfect crystal, and any on an element, but not those behind its hull of competing phases."]}}